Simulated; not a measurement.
{"formula": "Ca3MnTa3N8", "space_group": "R-3m", "property": "orbital make-up of the electronic states", "method": {"name": "r²SCAN, with Löwdin's projections of the states", "program": "our DFT code", "known_error": "In our tests on 61 crystals, our DFT code and VASP agreed within 0.05 eV on a centre and 1 point on a share nine times in ten, but another choice of orbitals often changes a share by 10 to 60% of itself, and typically moves a centre by 0.1 eV, or by 0.3 for an early metal's d and 0.7 for a metal's p."}, "notes": ["Our DFT code projects the states on free atoms' orbitals, made orthogonal by Löwdin's method, and our own script averages over energy, so counts and shares are approximate.", "A shell's centre is the mean energy of the middle 80% of its filled states, over all its element's atoms, and its marks are the means around their 10% and 90% points. Its count includes its share of the bonds, so a formally empty shell has one too.", "What a shell has below the lowest energy that is counted, as in the 2s bands of N, O and F, is left out, so its count can be short.", "Energies are from the Fermi level, and states are counted down to −12 eV. A shell may have gaps between its marks, so its centre is a mean and needn't be a level. Weight in a distant band can pull a mark far out, and the centre too.", "Densities of states are of both spins, and are converged to about 5%, except beside narrow peaks and in dips. Those at the Fermi level are averaged over about 0.1 eV, so beside a steep edge they take in its tail.", "The rest of the states lies in shells that aren't named, such as most elements' outer s, or in no orbital, as between the atoms. Most metals' empty p shells aren't projected on, so their neighbours' counts and shares take in part of that weight.", "The empty d shell of Ca is projected on for the shares, and not for the counts.", "The d shell of Ca is wide enough to take in part of the neighbours' states, so its weight at the Fermi level can be too high.", "These states are calculated without spin–orbit coupling, which would split Ta 5d.", "The remaining notes are on the crystal's structure and ground state.", "r²SCAN can give a metal moments that are too large, or that the real one lacks, and can choose the wrong order."], "caution": "The crystal's structure or ground state is in some doubt; see the notes after the results.", "structure": {"cell": {"a": 6.199, "c": 16.685}, "sites": [["Ca", "9d", 0.5, 0, 0.5], ["Mn", "3a", 0, 0, 0], ["Ta", "9e", 0.5, 0, 0], ["N", "6c", 0, 0, 0.2623], ["N", "18h", 0.1642, 0.8358, 0.0655]], "relaxed_in": "r²SCAN", "starting_structure": "a calculated one from the Alexandria database"}, "values": {"filled_shells": {"Mn 3d": {"electrons_per_atom": 5.1, "centre_eV": -4.35, "lower_mark_eV": -6.2, "upper_mark_eV": -2.4}, "Ta 5d": {"electrons_per_atom": 2.7, "centre_eV": -5.1, "lower_mark_eV": -6.7, "upper_mark_eV": -2.2}, "N 2p": {"electrons_per_atom": 4.3, "centre_eV": -4.25, "lower_mark_eV": -6.3, "upper_mark_eV": -2.3}}, "states_at_the_fermi_level_per_eV_per_atom": 0.17, "mean_states_per_eV_per_atom_in_ranges_from_the_fermi_level": {"−1.5 to 0 eV": 0.045, "−0.3 to 0 eV": 0.14, "0 to 0.3 eV": 0.27, "0 to 1.5 eV": 0.39}, "shares_at_the_fermi_level_percent": {"Ta 5d": 45, "N 2p": 20, "Ca 3d": 17, "Mn 3d": 13, "the rest": 5}, "states_at_the_fermi_level_per_eV_per_atom_of_its_element": {"Ca 3d": 0.14, "Mn 3d": 0.34, "Ta 5d": 0.38, "N 2p": 0.066}}, "ground_state": {"method": "r²SCAN", "program": "our DFT code", "energy_above_hull_meV_per_atom": 61, "magnetic_order": "antiferromagnetic", "kind_of_order_is_decided_in_this_method": false}, "notes_on_the_results": {"notes": ["Within 1.5 eV of the Fermi level the density of states, per eV and atom and averaged over about 0.1 eV, is highest (0.59) at +0.70 eV. It stays above half of that from +0.18 to +1.43 eV. Unaveraged, it is under 0.002, as in a gap or a very light band, from about −1.43 to −0.88 eV.", "The remaining notes are on the crystal's structure and ground state.", "The magnetic order is undecided, since the lowest states are too close to rank with confidence.", "The ground state's Fermi level lies about 0.9 eV above a gap of about 0.5 eV, with 2 electrons between them for every 30 atoms.", "Without a U, r²SCAN may turn an insulating nitride with moments into a metal: in our tests HSE06 opened a gap of over 0.3 eV in 12 of 40 such metals."]}, "run_times": {"this_property": ["Our DFT code, r²SCAN single point with density of states, 2 runs (30 atoms, 7×7×7 k-mesh, 13×13×13 k-mesh for the density of states, spin-polarised): 2.1 to 2.3 min each on 16 vCPUs (AMD EPYC).", "Of these, the runs added for the analysis of the shells (methods run: r²SCAN) used 37 vCPU-minutes.", "Of these, the runs added for the analysis of the Fermi level (methods run: r²SCAN) used 34 vCPU-minutes.", "A calculation may also rest on runs that weren't added for it."]}}